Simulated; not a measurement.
{"formula": "CoMn2O6", "space_group": "C2/m", "property": "one free layer's structure and bands, and the energy to peel it off the crystal", "method": {"name": "r²SCAN+U+rVV10 (U = 2.3 eV on Co and 1.7 eV on Mn), with HSE06 for the gap that is marked so", "program": "dft", "known_error": "Layers with moments or a Hubbard U are all but untested against measurement, and in our tests of r²SCAN+rVV10 on others its exfoliation energies lay within the wide scatter of measurements for three crystals and 35% under the one measurement for a fourth, the gaps of 11 monolayers were on average a fifth narrower than tunnelling spectra give on a substrate (which itself narrows them), and the ionisation energies of three dichalcogenides were within 0.15 eV of the usual values on a substrate, so that with the narrow gaps their affinities came out 0.4 to 0.6 eV too large, while wide-gap BN's ionisation energy was 1.5 eV too small. Those tests were all without HSE06."}, "notes": ["Here k is in the reciprocal vectors of the layer's cell.", "The layer's gap and levels depend on the Hubbard U, and on the program: in our tests on three such layers, two programs' gaps differed by 0.03 to 0.5 eV.", "The layer's values leave out spin–orbit coupling.", "The free layer keeps the order of spins that it has within the crystal, and no other was tried.", "The shortest contact between the crystal's layers is O–O.", "The layer was relaxed with about 14 Å of vacuum between its images, keeping its symmetry, and wasn't tested for distortions or unstable vibrations. Its cell is converged to about 0.3% by its stress, with any steps made between relaxations in fixed cells.", "The space group and the ground state are the bulk crystal's, as are the sizes of the errors in the later notes, though their warnings about the method hold for the layer too.", "The remaining notes are on the crystal's structure and ground state.", "In our tests on oxides, the gap in r²SCAN with a U missed measured ones by 0.5 eV on average, and was about as often too wide as too narrow.", "r²SCAN+U+rVV10 can choose the wrong magnetic order, or give one to a crystal that really has none."], "caution": "Some of these results are doubtful; see the notes after them.", "values": {"exfoliation_energy_meV_per_Å2": 21.8, "exfoliation_energy_meV_per_atom": 51, "layer_band_gap_eV": 2.01, "layer_gap_is_direct": false, "layer_least_direct_gap_within_one_spin_eV": 2.23, "layer_valence_top_at": "a point near k = (0.16, 0.14)", "layer_conduction_bottom_at": "k = (0.5, 0)", "layer_band_gap_hse06_eV": 2.91, "layer_ionisation_energy_eV": 8.84, "layer_electron_affinity_eV": 6.83, "layer_magnetic_order": "ferromagnetic", "layer_net_moment_μB_per_formula_unit": 7.0, "layer_thickness_between_outermost_nuclei_Å": 1.9, "layer_strain_when_freed_percent": -0.2, "layer_spacing_in_the_crystal_Å": 4.4, "shortest_contact_between_layers_Å": 3.0}, "structure": {"free_layer": {"layer_group_in_its_standard_setting": "c2/m11", "cell": {"a": 2.846, "b": 7.497, "gamma": 100.94}, "columns": ["element", "x", "y", "height_Å", "moment_within_its_sphere_μB"], "atoms": [["Co", 0.0, 0.0, 0.0, 1.14], ["Mn", 0.3343, 0.6685, 0.0, 2.67], ["Mn", 0.6657, 0.3315, 0.0, 2.67], ["O", 0.2219, 0.4439, -0.952, -0.04], ["O", 0.8903, 0.7805, -0.948, -0.05], ["O", 0.5542, 0.1084, -0.939, -0.09], ["O", 0.4458, 0.8916, 0.939, -0.09], ["O", 0.1097, 0.2195, 0.948, -0.05], ["O", 0.7781, 0.5561, 0.952, -0.04]], "relaxed_in": "r²SCAN+U+rVV10 (U = 2.3 eV on Co and 1.7 eV on Mn)"}, "bulk_crystal": {"cell": {"a": 12.002, "b": 2.852, "c": 5.5, "beta": 100.34}, "sites": [["Co", "2a", 0, 0, 0], ["Mn", "4i", 0.3341, 0, 0.6689], ["O", "4i", 0.1577, 0, 0.1003], ["O", "4i", 0.1737, 0, 0.5622], ["O", "4i", 0.4931, 0, 0.774]], "relaxed_in": "r²SCAN+U+rVV10 (U = 2.3 eV on Co and 1.7 eV on Mn)", "starting_structure": "a calculated one from the Alexandria database"}}, "ground_state": {"method": "r²SCAN+U+rVV10", "program": "dft", "energy_above_hull_meV_per_atom": 120, "magnetic_order": "ferromagnetic", "kind_of_order_is_decided_in_this_method": false}, "notes_on_the_results": {"notes": ["The edges of the layer's gap belong to opposite spins.", "Where the edges lie is less sure than the gap, since other valleys may come close.", "In HSE06, by the DFT code, at the same positions and without spin–orbit coupling, the layer's gap is 2.91 eV. The crystal's gap in HSE06 is 2.55 eV.", "Its electrons with a Hubbard U keep the orbitals that they fill in the crystal.", "The remaining notes are on the crystal's structure and ground state.", "The magnetic order is undecided, since the lowest states are too close to rank with confidence.", "The gap depends on the order: in r²SCAN+U+rVV10 and on the same k-points, another state, with opposed spins and no net moment, has a gap that is 0.30 eV wider."]}, "run_times": {"this_property": ["r²SCAN+U+rVV10 single point, 7 runs (9 atoms, spin-polarised): from 16 s to 22 s (both of those: 144 k-points) on 4 vCPUs (AMD EPYC), summing to 2.4 min.", "r²SCAN+U+rVV10 single point, 2 runs (9 atoms, 144 k-points, spin-polarised): 8 s each on 16 vCPUs (AMD EPYC).", "r²SCAN+U+rVV10 relaxation in a fixed cell, 4 runs (9 atoms, 24 k-points, spin-polarised, cell with vacuum, 4 steps): 11 to 16 s each on 16 vCPUs (AMD EPYC), summing to 50 s.", "r²SCAN+U+rVV10 single point with band energies, 3 runs (9 atoms, 24 k-points, spin-polarised, cell with vacuum): from 21 s (bands at 56 k-points) to 23 s (bands at 45 k-points) on 16 vCPUs (AMD EPYC), summing to 67 s.", "HSE06 single point with band energies, 2 runs (9 atoms, spin-polarised): 22 s (80 k-points, bands at 4 k-points) and 35 s (20 k-points, bands at 6 k-points) on 16 vCPUs (AMD EPYC).", "Together these used 60 vCPU-minutes."]}}